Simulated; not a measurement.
{"formula": "PbZrO3", "space_group": "Imma", "property": "point defect", "of": {"defect": "O vacancy", "site_is_one_of": [["O", "4e", 0, 0.25, 0.9249], ["O", "8g", 0.25, 0.0455, 0.25]]}, "method": {"name": "r²SCAN supercell at one k-point, searched from several starting structures in PBEsol, corrected for its size, and set against HSE06's band edges", "program": "VASP 6.6.1, with our DFT code for the band edges and the permittivity, and pydefect 0.10.1 for the correction", "known_error": "Seven anion vacancies' levels were 0.6 eV from measured ones on average; formation energies were 0.5 eV off for Schottky and Frenkel pairs, nearly all in halides, and a like calculation of neutral oxygen vacancies was 0.8 eV off."}, "notes": ["The band edges are HSE06's, by our DFT code, 3.1 eV apart. Aligned by the mean electrostatic potential, HSE06's valence-band top lies 0.44 eV below r²SCAN's, and its conduction-band bottom 0.12 eV above r²SCAN's, whose gap is 2.56 eV with the supercell's settings. These values leave out spin–orbit coupling, which narrows the ground state's gap by 0.31 eV. Unless it is said below, a deep level stays put while those edges move, so its depth changes by that edge's shift.", "The remaining notes are on the crystal's structure and ground state.", "The gap in r²SCAN is typically 20 to 30% too narrow, by our tests.", "With spin–orbit coupling a gap in r²SCAN is usually too narrow, so it needn't be nearer the real one than the gap without."], "caution": "Some of these results are doubtful; see the notes after them.", "structure": {"cell": {"a": 5.857, "b": 8.196, "c": 5.897}, "sites": [["Pb", "4e", 0, 0.25, 0.481], ["Zr", "4a", 0, 0, 0], ["O", "4e", 0, 0.25, 0.9249], ["O", "8g", 0.25, 0.0455, 0.25]], "relaxed_in": "r²SCAN", "starting_structure": "a calculated one from the Open Quantum Materials Database"}, "values": {"stable_charges": null, "transition_levels": null, "formation_energy_with_fermi_level_at_valence_band_top_eV": null, "formation_energy_with_fermi_level_in_mid_gap_eV": null}, "ground_state": {"method": "r²SCAN", "program": "our DFT code", "energy_above_hull_meV_per_atom": 47, "magnetic_order": "none"}, "notes_on_the_results": {"notes": ["By its imaginary polar vibration the perfect crystal would distort at 0 K, and these numbers are for the undistorted form.", "Charges from +2 to −2 were calculated, in a supercell of 60 atoms whose images lie 10.1 Å apart. There, at one mean-value k-point, away from Γ, VASP relaxed twelve defect structures with PBEsol, and then, with r²SCAN, the best at each charge that the defect held. A relaxation stops, often at its first step in the second functional, once it is predicted to gain under 4 meV more in the first or 8 meV in the second, and that gain is counted. One that runs out of steps may have up to 50 meV left. The size correction (after Kumagai and Oba) uses a static permittivity taken as 96 to over 200 by axis. In our DFT code's perturbation theory with r²SCAN a polar vibration is imaginary, at 67i cm⁻¹, so the crystal has no static permittivity of its own, and that vibration is taken as real and very soft.", "The defect's levels aren't settled, since at a charge of +2 and −2 the whole cell rearranged. Started from the same rearrangement, the perfect supercell gains nothing that matters in PBEsol, so the rearrangement is the defect's own, and reaches too far for this cell.", "The study goes on without counting those runs of the defect, so none of the numbers below is settled. That leaves no calculated state at a charge of +2 and −2, though one there may be stable. It may lie far lower, so any formation energy below may be far too high, and any charge beyond those that were calculated is a guess. Started from the distortion around one of the defect's states, the perfect supercell falls by 0.58 eV in PBEsol, and each state's energy may hold a gain of that kind. As the Fermi level rises through the gap, the defect's charge goes from +1 to 0. (+1/0) lies 2.57 eV above the valence-band top and 0.57 eV below the conduction-band bottom.", "At a charge of +1, with one unpaired electron, its 2 nearest Zr (at first 2.10 Å away) move about 0.15 Å outwards. At a charge of 0, its 2 nearest Zr (at first 2.10 Å away) move about 0.15 Å outwards.", "Formation energy, not settled: 1.50 eV with the Fermi level in mid-gap (−0.07 eV at the valence-band top and 2.50 eV at the conduction-band bottom), under the conditions of growth that favour the defect most, with a chemical potential, counted from the element at 0 K, of −2.50 eV for O, in equilibrium with elemental Pb and solid PbO from the Materials Project. Under the conditions that favour it least, it costs 1.40 eV more. Where the energy is below zero, the defect would form until it had moved the Fermi level. These energies put the crystal 47 meV per atom above its competing phases of other formulas, so it is taken as level with them, which narrows the chemical potentials' range or fixes them.", "At a charge of 0 the defect can capture a hole from the valence-band top, which frees 2.57 eV. Its luminescence isn't settled, since its levels aren't, so these numbers are only for information. The atoms then move, by 9.1 amu^½ Å in mass-weighted distance, and give 1.03 eV to phonons, so the emission peaks at 1.54 eV. Of that relaxation, 0.34 eV is the correction for the cell's size, mostly for the ions' polarisation beyond it. The motion and its forces are only those within the cell. By the forces that set off that motion, the phonons' mean energy is 33 meV, and so the Huang–Rhys factor is 31. That makes the band 0.44 eV wide at half its height in the cold, and 0.58 eV at 300 K. The two states' parabolas cross 0.57 eV up, which is the classical barrier to capture without light. Any error in HSE06's gap passes into these energies.", "At a charge of +2 and −2 at least one starting structure didn't settle, or rearranged the whole cell, and is left out. It didn't settle on every site, so a lower one may have been missed.", "These further numbers aren't settled. States at a charge of +2 and −2 aren't counted, since the whole cell rearranged. If they are counted, then by r²SCAN's own states, at +2, +1, 0, −1 and −2, (+2/0) lies 0.48 eV below the conduction-band bottom, and the uncounted state at a charge of −2 misses being stable by 0.40 eV. The formation energy in mid-gap is then 0.33 eV, under the conditions of growth that favour the defect most.", "The remaining notes are on the crystal's structure and ground state.", "Another structure of this formula, a measured one (COD 2003071) in space group Pbam, lies 13 meV per atom below the crystal."]}, "run_times": {"this_property": ["Our DFT code, r²SCAN single point (10 atoms, 4×4×4 k-mesh): 4 s on 4 vCPUs (AMD EPYC).", "Our DFT code, HSE06 single point with band energies (10 atoms, 4×4×4 k-mesh, bands at 1 k-point): 29 s on 16 vCPUs (AMD EPYC).", "Our DFT code, r²SCAN single point with band energies (10 atoms, 5×5×5 k-mesh, bands at 4 k-points): 7 s on 4 vCPUs (AMD EPYC).", "Our DFT code, r²SCAN DFPT Γ-point phonons, permittivity and Born charges with their ground state (10 atoms, 5×5×5 k-mesh, further k-points of its own for the field's response): 30 s on 16 vCPUs (AMD EPYC).", "pydefect, finite-size charge corrections, 15 runs: 2 to 3 s each on 4 vCPUs (AMD EPYC), summing to 40 s.", "Its runs, timed or not, include those on the perfect crystal, and any on an element, but not those behind its hull of competing phases."]}}